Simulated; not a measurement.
{"formula": "Ba5Nb4O15", "space_group": "P-3m1", "property": "relaxed structure and ground state", "method": {"name": "revPBE", "program": "dft", "in_general": "The crystal is relaxed with density functional theory in a plane-wave PAW code, using revPBE, a GGA functional, with spin. DFT starts from a learned potential's guess (PET-MAD or PET-OMat) where that lies near the starting structure, and from the starting structure too where the guess goes far. A few collinear magnetic orders are tried wherever a moment survives, and the relaxation keeps the starting symmetry unless such an order lowers it. All this is at 0 K, for perfectly ordered crystals, without zero-point energy, spin–orbit coupling, a Hubbard U or long-range dispersion forces."}, "structure": {"cell": {"a": 5.888, "c": 12.033}, "sites": [["Ba", "1a", 0, 0, 0], ["Ba", "2d", "1/3", "2/3", 0.2068], ["Ba", "2d", "1/3", "2/3", 0.5711], ["Nb", "2c", 0, 0, 0.3156], ["Nb", "2d", "1/3", "2/3", 0.8954], ["O", "3e", 0.5, 0, 0], ["O", "6i", 0.1623, 0.8377, 0.3854], ["O", "6i", 0.1705, 0.8295, 0.8094]], "relaxed_in": "revPBE", "starting_structure": "a measured one from the Crystallography Open Database", "before_relaxation": {"space_group": "P-3m1", "cell": {"a": 5.795, "c": 11.788}, "sites": [["Ba", "1a", 0, 0, 0], ["Ba", "2d", "1/3", "2/3", 0.2086], ["Ba", "2d", "1/3", "2/3", 0.5728], ["Nb", "2c", 0, 0, 0.3187], ["Nb", "2d", "1/3", "2/3", 0.8959], ["O", "3e", 0.5, 0, 0], ["O", "6i", 0.163, 0.837, 0.3858], ["O", "6i", 0.1707, 0.8293, 0.8065]]}}, "values": {"volume_Å3_per_atom": 15.05, "density_g_per_cm3": 5.97, "formation_energy_eV_per_atom": -2.763, "band_gap_eV": 2.77, "least_direct_gap_eV": 2.77, "magnetic_order": "none"}, "measured": ["Measured at 298 K: a = 5.795 Å and c = 11.788 Å (Hojamberdiev et al., Dalton Transactions, 2016; COD 7039788). The relaxed volume is 5.4% larger. In the measured cell, the relaxed fractional coordinates put every atom within 0.04 Å of its measured place."], "notes_on_the_results": {"notes": ["Relaxed Ba₅Nb₄O₁₅: space group P-3m1, 24 atoms in the primitive cell, 15.05 Å³ per atom, 5.97 g/cm³", "Neighbours: Ba1 and Ba2 have 12 O at 2.77 to 3.01 Å [BaO₁₂ cuboctahedron]. Ba3 has 12 O (3 at 2.83, 6 at 2.99 and 3 at 3.31 Å) [BaO₁₂ anticuboctahedron]. Nb1 has 6 O (3 at 1.86 and 3 at 2.30 Å) [NbO₆ octahedron, uneven bonds, angles 82 to 101°]. Nb2 has 6 O (3 at 1.96 and 3 at 2.11 Å) [NbO₆ octahedron, angles 88 to 95°]. O1 has 2 Nb at 2.11 Å (180° apart) and 4 Ba (2 at 2.94 and 2 at 3.01 Å). O2 has 1 Nb at 1.86 Å and 4 Ba (1 at 2.77, 1 at 2.83 and 2 at 2.99 Å). O3 has 2 Nb at 1.96 and 2.30 Å (171° apart) and 4 Ba (1 at 2.88, 2 at 2.95 and 1 at 3.31 Å). The shortest Ba–Nb distance is 3.61 Å and Ba–Ba 3.81 Å.", "Formation energy: −2.763 eV per atom, from bcc Ba (space group Im-3m), bcc Nb (space group Im-3m) and O₂ molecules.", "Magnetism: no moments survive from a start with parallel spins.", "Band gap (revPBE): 2.77 eV, direct, at Γ."]}, "run_times": {"this_calculation": ["revPBE single point, 2 runs (24 atoms): 11 s (144 k-points) and 13 s (36 k-points, spin-polarised) on 4 vCPUs (AMD EPYC).", "revPBE relaxation (24 atoms, 36 k-points, 9 steps): 52 s on 4 vCPUs (AMD EPYC).", "revPBE single point with band energies (24 atoms, 36 k-points, bands at 46 k-points): 6 s on 16 vCPUs (AMD EPYC).", "revPBE single point with band energies (24 atoms, 36 k-points, bands at 9 k-points): 8 s on 4 vCPUs (AMD EPYC).", "Together these used 7.2 vCPU-minutes."]}}